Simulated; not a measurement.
{"series": "XPS lines: one dangling bond's passivants (at H106, a dangling bond on Si, backed by three Si (a centre of the Pb family)) in a stack of SiO₂ on Si(001) (model 3), by the passivant", "what_changes": "the passivant. The atom with the hole differs too, as each member says", "about": "These values are gathered from the members' own records, and the series may have further members that aren't given here. A pair of members is compared in the methods that have both. The methods disagree on it if two put it in opposite orders, each by more than any stated margin, and it's otherwise too close to tell if one is within that margin. Signs are counted likewise. A percentage is null where the mean size is within the margin. Agreement between methods doesn't show that they're right.", "quantities": [{"quantity": "the change that the defect makes in an atom's O 1s binding energy, in eV, with the defect in charge 0", "methods_and_checks": ["XPS binding energies by ΔSCF in VASP 6.6.1, with plane waves to 420 eV and PAW potentials, in the screened hybrid HSE06, the meta-GGA r²SCAN and the GGA PBEsol, each self-consistent. A binding energy is the total energy with one core electron taken from one atom, less the ground state's, with the atoms held. The valence electrons relax about the hole. The hole is spherical and has no spin, and the other core electrons are frozen, so there are no multiplets, spin–orbit splittings, satellites or widths. The structures were relaxed beforehand in our DFT code's HSE06. The runs have the one k-point (¼, ¼, ¼). The electron leaves the cell, and the hole's periodic images are removed by this study's own solution of Komsa and Pasquarello's model, with the layers' calculated optical permittivities. That leaves a lone hole at its nearest interface, with the thick layer on each side going on for ever, and with any layer of under 8.5 Å between them as it is. No layer has free carriers. The defect has the lowest form that a search found near its site, from starts that were built by rule or proposed by learned potentials. It's named as it was built, and its bonds show what it became. Only a few of the added and near atoms have a hole. Most near ones were picked for a bond to an added atom or for the largest change of their potential in our DFT code, so they aren't typical. Each charge has the spin that a search for lower electronic states found in our DFT code, and keeps it with the hole. Of the charges that stayed at the defect, those given are up to three that HSE06 has lowest as the Fermi level crosses the gap of Si, with the one at its top, and the neutral one of a bare O vacancy. None under −4 was tried, and those over +4 only for some impurities and added protons. The defect's own images are removed by that model too, with static permittivities, and its cell is lined up with the clean stack at the far atoms. Each binding energy is calculated as a difference from the same line in a gas, and put on an absolute scale by the measured O 1s at 539.9 eV in H₂O (as given in Huang, J. Chem. Theory Comput., 20, 7990, 2024). A shift uses no measured value. The valence edge of Si is its bulk's, at the layer's middle in the clean stack, in each functional's own bands, and a crystal's includes spin–orbit coupling. Its distance from this cell's last filled level is our DFT code's, with r²SCAN's for PBEsol. A measurement from the Fermi level is higher by that level's height over the edge. Against measurements, this study's HSE06 values (r²SCAN's at metals) were off on average by 0.32 eV (28.4%) in 55 shifts of atoms at interfaces or defects (with the right sign in 50 of the 51 of 0.3 eV or more), 0.33 eV (12.1%) in 16 shifts between layers (with the right sign in 16 of the 16 of 0.3 eV or more) and 0.42 eV (42% of a typical shift of 1 eV) in 38 lines counted from another element's or from a metal's Fermi level. Our marks are 25% with nine right signs in ten for each of the first two groups, and 0.5 eV for the third. By those, the first misses. Without GeO₂'s values, whose miss led us to change Ge's PAW file, the first group was 0.29 eV (26.6%) off, and the first misses. 49 more measured values have no calculated one. A measured peak's assignment to a bonding is itself often inferred, and some were measured on another shell, as Ga's and Ge's 3d. Of the shifts in the first two groups, O's 12 were 0.50 eV (32.1%) off. As a test of the frozen core, HSE06's shifts between gas molecules were set against all-electron ΔSCF in PySCF: O 1s was, on average over 15 shifts, 0.02 eV (1%) off. Each value is one atom's, in one small model, and atoms of one bonding differ by a few tenths of an eV in a glass. The core is frozen but for the hole."], "members": [{"member": "a dangling bond on Si, backed by three Si (a centre of the Pb family), with B in place of the Si (built at H106 and Si100), 1.2 Å into the Si from interface 1: O174, 3.0 Å from the defect's centre, with bonds to two Si", "HSE06": 0.03, "r²SCAN": 0.0, "PBEsol": -0.04}, {"member": "a dangling bond on Si, backed by three Si (a centre of the Pb family), with Cl (built at H106), 0.2 Å into the Si from interface 1: O172, 3.8 Å from the defect's centre, with bonds to two Si", "HSE06": -0.12, "r²SCAN": -0.11, "PBEsol": -0.11}, {"member": "a dangling bond on Si, backed by three Si (a centre of the Pb family), with F (built at H106), 0.5 Å into the Si from interface 1: O108, 3.7 Å from the defect's centre, with bonds to two Si", "HSE06": -0.05, "r²SCAN": -0.04, "PBEsol": -0.04}, {"member": "a dangling bond on Si, backed by three Si (a centre of the Pb family), with N in place of the Si (built at H106 and Si100), 1.1 Å into the Si from interface 1: O174, 2.7 Å from the defect's centre, with bonds to two Si", "HSE06": 0.2, "r²SCAN": 0.2, "PBEsol": 0.2}, {"member": "a dangling bond on Si, backed by three Si (a centre of the Pb family), with NH₂ (built at H106), 0.1 Å into the amorphous SiO₂ from interface 1: O172, 3.5 Å from the defect's centre, with bonds to two Si", "HSE06": 0.08, "r²SCAN": 0.08, "PBEsol": 0.09}, {"member": "a dangling bond on Si, backed by three Si (a centre of the Pb family), with OH (built at H106), 0.3 Å into the Si from interface 1: O107, 2.7 Å from the defect's centre, with bonds to two Si", "note": "With the defect in charge 0, O107 lies 1.7 Å from its own site in the clean stack; 6 bonds beyond the defect's own atoms have formed or broken, so the changes include a rearrangement of the stack."}, {"member": "a dangling bond on Si, backed by three Si (a centre of the Pb family), with P in place of the Si (built at H106 and Si100), 0.8 Å into the Si from interface 1: O174, 3.0 Å from the defect's centre, with bonds to two Si", "HSE06": 0.04, "r²SCAN": 0.04, "PBEsol": 0.04}, {"member": "a dangling bond on Si, backed by three Si (a centre of the Pb family), with SH (built at H106), 0.3 Å into the amorphous SiO₂ from interface 1: O172, 3.6 Å from the defect's centre, with bonds to two Si", "HSE06": -0.18, "r²SCAN": -0.18, "PBEsol": -0.17}]}, {"quantity": "the change that the defect makes in an atom's Si 2p binding energy, in eV, with the defect in charge 0", "methods_and_checks": ["XPS binding energies by ΔSCF in VASP 6.6.1, with plane waves to 420 eV and PAW potentials, in the screened hybrid HSE06, the meta-GGA r²SCAN and the GGA PBEsol, each self-consistent. A binding energy is the total energy with one core electron taken from one atom, less the ground state's, with the atoms held. The valence electrons relax about the hole. The hole is spherical and has no spin, and the other core electrons are frozen, so there are no multiplets, spin–orbit splittings, satellites or widths. The structures were relaxed beforehand in our DFT code's HSE06. The runs have the one k-point (¼, ¼, ¼). The electron leaves the cell, and the hole's periodic images are removed by this study's own solution of Komsa and Pasquarello's model, with the layers' calculated optical permittivities. That leaves a lone hole at its nearest interface, with the thick layer on each side going on for ever, and with any layer of under 8.5 Å between them as it is. No layer has free carriers. The defect has the lowest form that a search found near its site, from starts that were built by rule or proposed by learned potentials. It's named as it was built, and its bonds show what it became. Only a few of the added and near atoms have a hole. Most near ones were picked for a bond to an added atom or for the largest change of their potential in our DFT code, so they aren't typical. Each charge has the spin that a search for lower electronic states found in our DFT code, and keeps it with the hole. Of the charges that stayed at the defect, those given are up to three that HSE06 has lowest as the Fermi level crosses the gap of Si, with the one at its top, and the neutral one of a bare O vacancy. None under −4 was tried, and those over +4 only for some impurities and added protons. The defect's own images are removed by that model too, with static permittivities, and its cell is lined up with the clean stack at the far atoms. Each binding energy is calculated as a difference from the same line in a gas, and put on an absolute scale by the measured Si 2p at 107.3 eV in SiH₄ (as given in Ozaki, arXiv:1607.05544, 2016). A shift uses no measured value. The valence edge of Si is its bulk's, at the layer's middle in the clean stack, in each functional's own bands, and a crystal's includes spin–orbit coupling. Its distance from this cell's last filled level is our DFT code's, with r²SCAN's for PBEsol. A measurement from the Fermi level is higher by that level's height over the edge. Against measurements, this study's HSE06 values (r²SCAN's at metals) were off on average by 0.32 eV (28.4%) in 55 shifts of atoms at interfaces or defects (with the right sign in 50 of the 51 of 0.3 eV or more), 0.33 eV (12.1%) in 16 shifts between layers (with the right sign in 16 of the 16 of 0.3 eV or more) and 0.42 eV (42% of a typical shift of 1 eV) in 38 lines counted from another element's or from a metal's Fermi level. Our marks are 25% with nine right signs in ten for each of the first two groups, and 0.5 eV for the third. By those, the first misses. Without GeO₂'s values, whose miss led us to change Ge's PAW file, the first group was 0.29 eV (26.6%) off, and the first misses. 49 more measured values have no calculated one. A measured peak's assignment to a bonding is itself often inferred, and some were measured on another shell, as Ga's and Ge's 3d. Of the shifts in the first two groups, Si's 36 were 0.20 eV (10.8%) off. As a test of the frozen core, HSE06's shifts between gas molecules were set against all-electron ΔSCF in PySCF: Si 2p was, on average over 5 shifts, 0.26 eV (12%) too large. Each value is one atom's, in one small model, and atoms of one bonding differ by a few tenths of an eV in a glass. The core is frozen but for the hole."], "members": [{"member": "a dangling bond on Si, backed by three Si (a centre of the Pb family), with B in place of the Si (built at H106 and Si100), 1.2 Å into the Si from interface 1: Si105, bonded to the added B, with bonds to two O, one B and one Si", "HSE06": -0.01, "r²SCAN": -0.07, "PBEsol": -0.12}, {"member": "a dangling bond on Si, backed by three Si (a centre of the Pb family), with Cl (built at H106), 0.2 Å into the Si from interface 1: Si100, bonded to the added Cl, with bonds to three Si and one Cl", "HSE06": 0.72, "r²SCAN": 0.69, "PBEsol": 0.65}, {"member": "a dangling bond on Si, backed by three Si (a centre of the Pb family), with F (built at H106), 0.5 Å into the Si from interface 1: Si100, bonded to the added F, with bonds to three Si and one F", "HSE06": 1.0, "r²SCAN": 0.97, "PBEsol": 0.89}, {"member": "a dangling bond on Si, backed by three Si (a centre of the Pb family), with N in place of the Si (built at H106 and Si100), 1.1 Å into the Si from interface 1: Si92, bonded to the added N, with bonds to three Si and one N", "HSE06": 0.98, "r²SCAN": 0.97, "PBEsol": 0.87}, {"member": "a dangling bond on Si, backed by three Si (a centre of the Pb family), with NH₂ (built at H106), 0.1 Å into the amorphous SiO₂ from interface 1: Si100, bonded to the added N, with bonds to three Si and one N", "HSE06": 0.26, "r²SCAN": 0.26, "PBEsol": 0.24}, {"member": "a dangling bond on Si, backed by three Si (a centre of the Pb family), with OH (built at H106), 0.3 Å into the Si from interface 1: Si100, bonded to the added O, with bonds to three Si and one O", "note": "With the defect in charge 0, O107 lies 1.7 Å from its own site in the clean stack; 6 bonds beyond the defect's own atoms have formed or broken, so the changes include a rearrangement of the stack.", "PBEsol": 0.5}, {"member": "a dangling bond on Si, backed by three Si (a centre of the Pb family), with P in place of the Si (built at H106 and Si100), 0.8 Å into the Si from interface 1: Si93, bonded to the added P, with bonds to three Si and one P", "HSE06": 0.37, "r²SCAN": 0.36, "PBEsol": 0.32}, {"member": "a dangling bond on Si, backed by three Si (a centre of the Pb family), with SH (built at H106), 0.3 Å into the amorphous SiO₂ from interface 1: Si100, bonded to the added S, with bonds to three Si and one S", "HSE06": 0.33, "r²SCAN": 0.32, "PBEsol": 0.31}]}, {"quantity": "the added atom's N 1s binding energy from the valence edge of Si, in eV, with the defect in charge 0", "methods_and_checks": ["XPS binding energies by ΔSCF in VASP 6.6.1, with plane waves to 420 eV and PAW potentials, in the screened hybrid HSE06, the meta-GGA r²SCAN and the GGA PBEsol, each self-consistent. A binding energy is the total energy with one core electron taken from one atom, less the ground state's, with the atoms held. The valence electrons relax about the hole. The hole is spherical and has no spin, and the other core electrons are frozen, so there are no multiplets, spin–orbit splittings, satellites or widths. The structures were relaxed beforehand in our DFT code's HSE06. The runs have the one k-point (¼, ¼, ¼). The electron leaves the cell, and the hole's periodic images are removed by this study's own solution of Komsa and Pasquarello's model, with the layers' calculated optical permittivities. That leaves a lone hole at its nearest interface, with the thick layer on each side going on for ever, and with any layer of under 8.5 Å between them as it is. No layer has free carriers. The defect has the lowest form that a search found near its site, from starts that were built by rule or proposed by learned potentials. It's named as it was built, and its bonds show what it became. Only a few of the added and near atoms have a hole. Most near ones were picked for a bond to an added atom or for the largest change of their potential in our DFT code, so they aren't typical. Each charge has the spin that a search for lower electronic states found in our DFT code, and keeps it with the hole. Of the charges that stayed at the defect, those given are up to three that HSE06 has lowest as the Fermi level crosses the gap of Si, with the one at its top, and the neutral one of a bare O vacancy. None under −4 was tried, and those over +4 only for some impurities and added protons. The defect's own images are removed by that model too, with static permittivities, and its cell is lined up with the clean stack at the far atoms. Each binding energy is calculated as a difference from the same line in a gas, and put on an absolute scale by the measured N 1s at 405.56 eV in NH₃ (as given in Huang, J. Chem. Theory Comput., 20, 7990, 2024). A shift uses no measured value. The valence edge of Si is its bulk's, at the layer's middle in the clean stack, in each functional's own bands, and a crystal's includes spin–orbit coupling. Its distance from this cell's last filled level is our DFT code's, with r²SCAN's for PBEsol. A measurement from the Fermi level is higher by that level's height over the edge. Against measurements, this study's HSE06 values (r²SCAN's at metals) were off on average by 0.32 eV (28.4%) in 55 shifts of atoms at interfaces or defects (with the right sign in 50 of the 51 of 0.3 eV or more), 0.33 eV (12.1%) in 16 shifts between layers (with the right sign in 16 of the 16 of 0.3 eV or more) and 0.42 eV (42% of a typical shift of 1 eV) in 38 lines counted from another element's or from a metal's Fermi level. Our marks are 25% with nine right signs in ten for each of the first two groups, and 0.5 eV for the third. By those, the first misses. Without GeO₂'s values, whose miss led us to change Ge's PAW file, the first group was 0.29 eV (26.6%) off, and the first misses. 49 more measured values have no calculated one. A measured peak's assignment to a bonding is itself often inferred, and some were measured on another shell, as Ga's and Ge's 3d. As a test of the frozen core, HSE06's shifts between gas molecules were set against all-electron ΔSCF in PySCF: N 1s was, on average over 5 shifts, 0.07 eV (2%) off. Each value is one atom's, in one small model, and atoms of one bonding differ by a few tenths of an eV in a glass. The core is frozen but for the hole."], "members": [{"member": "a dangling bond on Si, backed by three Si (a centre of the Pb family), with N in place of the Si (built at H106 and Si100), 1.1 Å into the Si from interface 1: N209, added, with bonds to three Si", "HSE06": 397.18, "r²SCAN": 397.37, "PBEsol": 397.64}, {"member": "a dangling bond on Si, backed by three Si (a centre of the Pb family), with NH₂ (built at H106), 0.1 Å into the amorphous SiO₂ from interface 1: N209, added, with bonds to two H and one Si", "HSE06": 397.27, "r²SCAN": 397.56, "PBEsol": 397.71}], "agreement": {"margin": 0.1, "all methods": {"on_each_member's_sign": {"agree": 2, "disagree": 0}, "on_each_pair's_order": {"agree": 0, "disagree": 0, "too_close_to_tell": 1}}, "r²SCAN against HSE06": {"on_each_member's_sign": {"agree": 2, "disagree": 0}, "on_each_pair's_order": {"agree": 0, "disagree": 0, "too_close_to_tell": 1}, "mean_difference": 0.24, "mean_absolute_difference_as_percent_of_the_mean_size": 0.1, "mean_absolute_difference_in_changes_between_members_as_percent_of_their_mean_size": null}, "PBEsol against HSE06": {"on_each_member's_sign": {"agree": 2, "disagree": 0}, "on_each_pair's_order": {"agree": 0, "disagree": 0, "too_close_to_tell": 1}, "mean_absolute_difference_as_percent_of_the_mean_size": 0.1, "mean_absolute_difference_in_changes_between_members_as_percent_of_their_mean_size": null}}}]}